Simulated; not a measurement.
{"formula": "La3Co2Ge2", "space_group": "Immm", "property": "magnetocrystalline anisotropy and orbital moments", "method": {"name": "r²SCAN with spin–orbit coupling, in the projected form, by second variation, summed by tetrahedra", "program": "dft", "known_error": "On 20 ferromagnetic metals in our tests, given their measured structures and orders, it had the measured easy direction for 16 and the anisotropy constant within a factor of two for 10, but another order can reverse its sign. r²SCAN has no unique form for spins that can tilt. On 60 random magnets with small cells, in the DFT code but with smearing, older PAW data and coarser k-meshes, the spin–orbit part in its multicollinear form, which we trust less, differed from the projected form's by a median of 21%, and had the other sign for 6. In the projected form, second variation came within 10% of self-consistent runs for 56 of the 58 of those that had both."}, "notes": ["The anisotropy is for 0 K, and includes the dipolar energy. We haven't tested the orbital moments against measurements.", "An element's sites are numbered as they come in the structure.", "The remaining notes are on the crystal's structure and ground state.", "r²SCAN puts the magnetic metals Cr, Fe and Co too low in energy beside many of their compounds, so one that has been made can seem unstable, most of all where that element is among its competing phases.", "r²SCAN can give a metal moments that are too large, or that the real one lacks, and can choose the wrong order."], "structure": {"cell": {"a": 4.316, "b": 4.418, "c": 17.497}, "sites": [["La", "2a", 0, 0, 0], ["La", "4j", 0.5, 0, 0.1779], ["Co", "4i", 0, 0, 0.4357], ["Ge", "4j", 0.5, 0, 0.3675]], "relaxed_in": "r²SCAN", "starting_structure": "a calculated one from the Alexandria database"}, "values": {"anisotropy_constant_MJ_per_m3": 0.66, "anisotropy_energy_meV_per_magnetic_atom": 0.34, "easy_axis": "c", "hard_axis": "a", "direction_is_clear_of_the_k_point_error": true, "spin_magnetisation_T": 0.15, "orbital_moments_μB": {"spins along c": {"La1": -0.024, "La2": -0.011, "Co": 0.112, "Ge": -0.003}, "spins along b": {"La1": -0.012, "La2": -0.01, "Co": 0.09, "Ge": 0.0}}}, "ground_state": {"method": "r²SCAN", "program": "dft", "energy_above_hull_meV_per_atom": 131, "magnetic_order": "ferromagnetic"}, "notes_on_the_results": {"notes": ["Spin–orbit coupling is added to the collinear state by second variation. In r²SCAN the spin moments within atomic spheres are La1 −0.15, La2 −0.09, Co 1.52, Ge 0.04 μB.", "The easiest direction is c. Spins along b cost 0.345 meV per magnetic atom more, and along a, the hardest, 0.529. The barrier between the first two is K = 0.66 MJ/m³, to within about 0.06 from the k-points and how they are summed.", "In meV per magnetic atom, the energy along b less that along c is made of +0.270 from spin–orbit coupling in second variation with smearing, +0.062 from removing the smearing and +0.013 from the dipolar fields between the atoms (without a sample's shape). Half the change in each element's spin–orbit energy is La +0.140, Co +0.101, Ge +0.023. That splits what two elements cause together equally between them, and would add up to the first part if second order were exact.", "Orbital moments are means over a site's atoms, projected on orthogonalised (Löwdin) atomic orbitals, in second variation, and positive where parallel to the atom's spin.", "The anisotropy field 2|K|/M would be 10.9 T and the hardness 5.97, but no field, magnetic hardness or energy product is given as a value where μ₀M is under 0.2 T.", "The dipolar part is summed over the spin density of the run without spin–orbit coupling. It leaves out each atom's field on itself, taking an atom to be all the points that lie nearest to it. With touching spheres as the atoms, it would be +0.017 meV per magnetic atom, in place of +0.013.", "In its projected form, r²SCAN sees the spin density only along the direction that is being tested, so a tilt of the spins away from that direction has no exchange field.", "The finest k-mesh has 1,944 points. The directions' energies are summed on it by tetrahedra, which have no smearing but converge more slowly with the k-mesh. The density, the spin and orbital moments and the elements' shares have a Gaussian smearing of 0.1 eV. The PAW data and the cutoff, of 561 eV, are the defaults of the DFT code."]}, "run_times": {"this_property": ["r²SCAN single point (7 atoms, 243 k-points, spin-polarised): 31 s on 4 vCPUs (Intel Xeon).", "NumPy and SciPy, dipolar sum over the spin density: 4 s on 4 vCPUs (Intel Xeon).", "r²SCAN single point with force-theorem magnetic anisotropy, continued from the converged state (7 atoms, 243 k-points, 1,944-point k-mesh for the non-self-consistent bands, spin-polarised): 4.4 min on 4 vCPUs (Intel Xeon).", "Together these used 20 vCPU-minutes."]}}